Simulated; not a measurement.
{"conductor": "PtAl2 (fluorite)", "grain_boundary": "asymmetric 61.9° boundary (1 -5 5)/(-7 -1 1) (Σ17)", "series": ["Asymmetric high-angle grain boundaries in PtAl2 (fluorite)", "The asymmetric 61.9° boundary (1 -5 5)/(-7 -1 1) (Σ17) in cubic conductors"], "method_of_the_energies": "Plane-wave PAW DFT in our DFT code, at 0 K, without vibrations or spin–orbit coupling. The periodic cell has 210 atoms, and two boundaries about 14 Å apart, which an inversion makes alike. r²SCAN relaxed its atoms (to 0.015 eV/Å, on a coarser mesh, and without the program's test for saddles) and its third vector. The energies are single points on a mesh of 16 k-points in the whole zone, in a single layer along the normal, with a Gaussian smearing of 0.15 eV extrapolated to none, and with the search for lower electronic states on. Those in PBEsol and RPBE are on r²SCAN's structures, scaled evenly to each method's own bulk volume. The plane waves fade out smoothly around 570 eV in r²SCAN, 450 eV in PBEsol and 450 eV in RPBE. The boundary's energy is the excess over the perfect crystal, on the same k-points in the plane, so that much of their error cancels.", "method_of_the_resistance": "Landauer transmission at zero bias between two semi-infinite perfect crystals, from plane-wave PAW DFT in our DFT code, in r²SCAN, PBEsol, LAK (the meta-GGA of Lebeda, Aschebrock and Kümmel) and PBEsol+SOC (with spin–orbit coupling), all on one structure. The junction's potential comes from a slab of 322 atoms, with about 15 Å or more of each crystal, k-points that span 38 Å or more, a Gaussian smearing of 0.1 eV and no search for lower electronic states. Each crystal's potential comes from a bulk run of its own. The plane waves fade out smoothly around 570 eV in r²SCAN, 330 eV in PBEsol, 570 eV in LAK and 330 eV in PBEsol+SOC. The conductance per area, G, is averaged over the electrons' energies at 300 K, with the atoms at rest, and is summed over 50 inequivalent k-points in r²SCAN, on a fixed mesh of 12×8. With G₁ and G₂ the perfect crystals' ballistic conductances, the specific resistance is 1/G − (1/G₁ + 1/G₂)/2, a formula that takes the arriving electrons' directions to be randomised. 1 fΩ m² is 10⁻¹⁵ Ω m². The junction is one boundary of the periodic cell, cut midway to the next on each side, and not relaxed again. The program's second, refined self-consistent run was left out.", "structure_found_by": "Learned potentials only proposed the structures. 4 independent searches, and one more from their best, made 18,175 trials on the learned NEP89 and PET-MAD-XS, many with annealing, that varied the grains' slide and the boundary's number of atoms, and exchanged unlike atoms, at the crystal's own composition. The learned PET-MAD ranked the best, and another learned potential annealed the lowest again. r²SCAN relaxed 12 candidates, and this is the lowest that ended soundly, as the relaxation's mesh ranked them. No larger repeat was tried, and the search kept the boundary to a layer about 10 Å thick.", "tests": "These tests began from our usual meshes, which have a single layer of k-points along the normal. We tested one randomly drawn high-angle boundary in each of nine conductors, in r²SCAN. Grains about 1.7 times as thick changed the energy by at most 3%. Outside MoSi2, they changed the resistance by 4% in Cu and by under 2% in the rest. In six, 18 Å of each crystal in place of 11, and a finer sum over k-points, each changed the resistance by under 1%. MoSi2's changed by 7% with a longer slab and by 2% with a finer sum. Searches twice as long, from other seeds, changed the energy by at most 1.9% for eight boundaries in elemental metals and eight in compounds, but two of their resistances by 5 and 9%. For one boundary each in CoAl, RhAl, IrAl, NiSi and NiSi2, 22 Å of each crystal in place of 15 changed the resistance by at most 0.4%, though a crystal's potential had strayed by up to 0.5 eV. On 15 ordered grain boundaries in 11 conductors, 25 Å of each crystal in the slab changed the resistance by at most 0.5%. As a second code, SIESTA with TBtrans repeated 21 of our smaller general boundaries and faults in PBEsol, on the same structures and by the same formula. Of those, 9 had guests, and all were drawn at random. Our DFT code's whole resistance differed from SIESTA's by a median 0.9%, and by at most 19%.", "lab_check": "We found no usable measurement of the resistance of a boundary or fault in such a compound. On elemental metals' clean boundaries this method missed its lab check, as in earlier studies, since real polycrystals resisted up to several times as much. These energies haven't been compared with measurements.", "geometry": {"chosen": "At random, from the boundaries with unlike planes on the two sides that fit a small periodic cell, are turned by over 15° and lie over 10° from a symmetric one, leaving out those near Σ3 to Σ11. It stands for a general boundary, but isn't a draw from a real film's.", "lower grain": {"plane": "(1 -5 5)", "along_x": "[0 -1 -1]"}, "upper grain": {"plane": "(-7 -1 1)", "along_x": "[0 -1 -1]"}, "disorientation_deg": 61.9, "that_smallest_equivalent_rotation's_axis_from_the_boundary's_normal_deg": 37, "sigma": 17, "largest_strain_of_either_grain_in_the_plane_percent": 0.0, "r²SCAN_lattice_constants_A": [5.906, 5.906, 5.906]}, "doubts": ["Some of these results are doubtful; see the notes after them."], "energy_J_m2": {"r²SCAN": 0.79, "PBEsol": 0.63, "RPBE": 0.69}, "resistance": {"r²SCAN": {"specific_resistance_fOhm_m2": 1.31, "conductance_per_fOhm_m2": 0.4163, "perfect_crystal's_ballistic_conductance_per_fOhm_m2": {"lower grain": 0.896, "upper grain": 0.932}, "percent_of_channels_reflected": {"lower grain": 53.5, "upper grain": 55.3}, "percent_that_must_reflect_for_want_of_a_channel_at_the_same_wavevector_of_this_cell": {"lower grain": 4.0, "upper grain": 8.0}, "change_in_the_resistance_on_every_other_k_point_percent": -0.1}, "PBEsol": {"specific_resistance_fOhm_m2": 1.25, "conductance_per_fOhm_m2": 0.4256, "perfect_crystal's_ballistic_conductance_per_fOhm_m2": {"lower grain": 0.896, "upper grain": 0.929}, "percent_of_channels_reflected": {"lower grain": 52.5, "upper grain": 54.2}, "percent_that_must_reflect_for_want_of_a_channel_at_the_same_wavevector_of_this_cell": {"lower grain": 4.0, "upper grain": 7.0}, "change_in_the_resistance_on_every_other_k_point_percent": 0.9}, "LAK": {"specific_resistance_fOhm_m2": 1.32, "conductance_per_fOhm_m2": 0.4136, "perfect_crystal's_ballistic_conductance_per_fOhm_m2": {"lower grain": 0.895, "upper grain": 0.932}, "percent_of_channels_reflected": {"lower grain": 53.8, "upper grain": 55.6}, "percent_that_must_reflect_for_want_of_a_channel_at_the_same_wavevector_of_this_cell": {"lower grain": 4.0, "upper grain": 8.0}, "change_in_the_resistance_on_every_other_k_point_percent": -0.4}, "PBEsol+SOC": {"specific_resistance_fOhm_m2": 1.46, "conductance_per_fOhm_m2": 0.382, "perfect_crystal's_ballistic_conductance_per_fOhm_m2": {"lower grain": 0.858, "upper grain": 0.87}, "percent_of_channels_reflected": {"lower grain": 55.5, "upper grain": 56.1}, "percent_that_must_reflect_for_want_of_a_channel_at_the_same_wavevector_of_this_cell": {"lower grain": 5.0, "upper grain": 6.0}, "change_in_the_resistance_on_every_other_k_point_percent": 2.2}}, "its_range_across_methods_as_percent_of_their_mean": 15.5, "resistivity_that_one_such_boundary_across_a_line_every_10_nm_would_add_uOhm_cm": {"r²SCAN": 13.1, "PBEsol": 12.5, "LAK": 13.2, "PBEsol+SOC": 14.6}, "resistance_over_that_of_a_wall_that_scatters_every_electron_at_random": {"r²SCAN": 1.2, "PBEsol": 1.1, "LAK": 1.2, "PBEsol+SOC": 1.3}, "copper_by_the_same_methods": {"of": "the same boundary", "specific_resistance_fOhm_m2": {"r²SCAN": 0.145, "PBEsol": 0.145, "LAK": 0.148}, "this_one's_over_that": {"r²SCAN": 9.0, "PBEsol": 8.6, "LAK": 8.9}}, "another_form_of_this_boundary": {"about": "In r²SCAN, the next form, as the relaxation's mesh ranked them.", "energy_J_m2": 0.83, "specific_resistance_fOhm_m2": 1.12}, "the_boundary": {"about": "In r²SCAN, against the perfect crystal with as many atoms. An atom is disturbed if its dozen or so nearest neighbours lie, as a root mean square, over 0.26 Å from their places on either side, where one of the wrong element counts as missing.", "repeat's_area_A2": 124.5, "excess_volume_A3_per_A2": -0.33, "disturbed_atoms_per_nm2": 46.6, "thickness_of_their_layer_A": 8.1, "change_in_pairs_within_2.76_A_per_nm2": {"Al–Al": 8.0, "Al–Pt": -12.8, "Pt–Pt": 0.0}, "shortest_distances_A": {"Al–Al": {"here": 2.66, "in_the_bulk": 2.95}, "Al–Pt": {"here": 2.43, "in_the_bulk": 2.56}, "Pt–Pt": {"here": 2.98, "in_the_bulk": 4.18}}, "roomiest_hole's_distance_to_its_atoms_A": {"here": 2.56, "in_the_bulk": 2.56}}, "structure": {"repeat_in_the_plane_A": [[8.3517, 0.0, 0.0], [2.0879, 14.9108, 0.0]], "lower_crystal": {"fills_the_heights_below_A": -0.103, "vectors_A": [[-4.1758, 0.0, 0.0], [-2.0879, -14.9108, 0.0], [0.0, 5.8474, 0.8269]], "atoms_A": [["Al", 2.088, 1.462, 0.207], ["Al", -2.088, 4.386, 0.62], ["Pt", 4.176, 0.0, 0.0]]}, "atoms_between_A": [["Al", 2.088, 1.461, -0.007], ["Al", 6.264, 1.461, -0.007], ["Pt", 0.0, 0.0, 0.0], ["Pt", 4.176, 0.0, 0.0], ["Al", 6.267, 4.411, 0.383], ["Al", 2.091, 4.411, 0.383], ["Pt", 8.353, 5.855, 0.76], ["Pt", 4.177, 5.855, 0.761], ["Al", 2.088, 7.27, 1.059], ["Al", 6.264, 7.27, 1.059], ["Al", 2.08, 10.184, 1.587], ["Al", 6.256, 10.184, 1.587], ["Pt", 4.168, 11.709, 1.88], ["Pt", 8.344, 11.709, 1.88], ["Al", 2.08, 13.253, 2.054], ["Al", 6.256, 13.253, 2.054], ["Al", 8.343, 1.217, 2.167], ["Al", 4.167, 1.218, 2.166], ["Pt", 2.078, 2.684, 2.209], ["Pt", 6.254, 2.685, 2.209], ["Al", 4.165, 4.08, 2.544], ["Al", 8.341, 4.08, 2.544], ["Al", 8.342, 6.789, 3.227], ["Al", 4.166, 6.789, 3.228], ["Pt", 6.251, 8.26, 3.371], ["Pt", 2.075, 8.26, 3.371], ["Al", 8.338, 9.711, 3.491], ["Al", 4.162, 9.711, 3.492], ["Al", 2.074, 0.977, 3.955], ["Al", 6.249, 0.978, 3.957], ["Al", 4.163, 13.05, 4.041], ["Al", 8.339, 13.051, 4.041], ["Pt", 2.074, 14.566, 4.368], ["Pt", 6.25, 14.565, 4.368], ["Al", 6.249, 3.811, 4.416], ["Al", 2.073, 3.81, 4.417], ["Pt", 4.161, 4.965, 5.128], ["Pt", 8.337, 4.965, 5.129], ["Al", 6.249, 6.585, 5.301], ["Al", 2.072, 6.584, 5.301], ["Al", 6.248, 9.514, 5.558], ["Al", 2.072, 9.513, 5.558], ["Pt", 8.335, 11.026, 5.633], ["Pt", 4.159, 11.026, 5.633], ["Al", 2.073, 12.395, 5.787], ["Al", 6.249, 12.395, 5.787], ["Al", 8.34, 2.171, 5.922], ["Al", 4.164, 2.171, 5.924], ["Pt", 2.074, 0.361, 6.368], ["Pt", 6.249, 0.36, 6.369], ["Pt", 2.078, 3.745, 6.999], ["Pt", 6.253, 3.744, 6.999], ["Al", 4.156, 6.369, 7.177], ["Al", 8.332, 6.368, 7.179], ["Al", 4.158, 9.339, 7.384], ["Al", 8.333, 9.34, 7.384], ["Al", 4.16, 12.882, 7.458], ["Al", 8.336, 12.881, 7.458], ["Pt", 2.069, 7.903, 7.712], ["Pt", 6.245, 7.903, 7.712], ["Al", 6.249, 14.712, 7.718], ["Al", 2.073, 14.712, 7.717], ["Al", 6.247, 1.703, 8.411], ["Al", 2.072, 1.704, 8.412], ["Al", 8.341, 3.637, 8.525], ["Al", 4.166, 3.637, 8.527], ["Pt", 6.249, 12.288, 8.684], ["Pt", 2.073, 12.288, 8.684], ["Al", 2.072, 5.569, 8.935], ["Al", 6.247, 5.569, 8.935], ["Al", 4.162, 7.742, 9.51], ["Al", 8.338, 7.742, 9.51], ["Al", 6.246, 9.841, 9.671], ["Al", 2.07, 9.841, 9.671], ["Pt", 4.16, 1.359, 9.748], ["Pt", 8.336, 1.359, 9.748], ["Al", 8.338, 11.851, 10.16], ["Al", 4.162, 11.851, 10.16], ["Pt", 8.336, 5.407, 10.356], ["Pt", 4.16, 5.406, 10.358], ["Al", 6.245, 13.894, 10.615], ["Al", 2.069, 13.895, 10.615], ["Al", 2.074, 1.041, 11.148], ["Al", 6.25, 1.041, 11.149], ["Pt", 4.161, 9.534, 11.2], ["Pt", 8.337, 9.534, 11.201], ["Al", 8.332, 3.139, 11.52], ["Al", 4.156, 3.138, 11.52], ["Al", 2.073, 5.166, 11.856], ["Al", 6.249, 5.166, 11.856], ["Pt", 4.16, 13.566, 12.055], ["Pt", 8.336, 13.566, 12.055], ["Al", 8.326, 7.172, 12.28], ["Al", 4.15, 7.172, 12.28], ["Al", 6.251, 9.243, 12.654], ["Al", 2.076, 9.243, 12.654], ["Pt", 6.246, 2.838, 12.958], ["Pt", 2.07, 2.838, 12.958], ["Al", 8.329, 11.238, 13.101], ["Al", 4.153, 11.238, 13.1], ["Al", 6.249, 13.285, 13.514], ["Al", 2.073, 13.285, 13.514], ["Pt", 2.064, 6.921, 13.724], ["Pt", 6.24, 6.921, 13.724], ["Al", 6.237, 0.452, 13.911], ["Al", 2.061, 0.452, 13.911]], "upper_crystal": {"fills_the_heights_above_A": 14.143, "vectors_A": [[-4.1758, 0.0, 0.0], [2.088, -14.9108, 0.0], [0.0, 4.0932, 0.8269]], "atoms_A": [["Al", 8.331, 15.378, 13.936], ["Al", 4.155, 15.963, 11.042], ["Pt", 10.418, 15.086, 15.383]]}}, "notes_on_the_results": {"doubts": ["Atoms in the middle between the two boundaries lie up to 0.2 Å from the crystal's sites, so the junction is strained where it meets the perfect crystals, and a longer cell may give other values.", "In r²SCAN another form, within 0.04 J/m² of this one, resists 14% less.", "In PBEsol and PBEsol+SOC: a crystal's potential in the slab strays from its bulk's by over 0.15 eV somewhere, so the slab may be too short."]}, "run_times": ["r²SCAN relaxation of the bulk, in our DFT code (3 atoms): 8 s on one H100.", "search for the boundary's low forms, on the learned potentials NEP89, PET-MAD-XS and PET-MAD, 5 runs: 5,466 to 5,504 s each on 32 vCPUs (AMD EPYC).", "anneals by molecular dynamics, and relaxations with a learned potential, and not DFT, 3 runs (216 to 240 atoms): 597 to 1,079 s each on one shared H100.", "r²SCAN relaxation of a form of the boundary, in our DFT code, 12 runs (210 to 240 atoms): 209 to 469 s each on 16 vCPUs (AMD EPYC 9755, Intel Xeon, Intel Xeon 6975P-C).", "r²SCAN single points of the grains' perfect crystals, in our DFT code, 2 runs (3 atoms): 13 to 76 s each on 16 vCPUs (Intel Xeon, Intel Xeon 6975P-C).", "r²SCAN single point of the bicrystal, in our DFT code, 2 runs (210 to 222 atoms): 67 to 73 s each on one H100.", "PBEsol relaxation of the bulk, in our DFT code (3 atoms): 13 s on 16 vCPUs (Intel Xeon).", "PBEsol single point of the bicrystal, in our DFT code (210 atoms): 1,464 s on 16 vCPUs (Intel Xeon 6975P-C).", "PBEsol single points of the grains' perfect crystals, in our DFT code (3 atoms): 40 s on 16 vCPUs (Intel Xeon 6975P-C).", "RPBE relaxation of the bulk, in our DFT code (3 atoms): 11 s on 16 vCPUs (AMD EPYC).", "RPBE single point of the bicrystal, in our DFT code (210 atoms): 1,429 s on 16 vCPUs (Intel Xeon 6975P-C).", "RPBE single points of the grains' perfect crystals, in our DFT code (3 atoms): 39 s on 16 vCPUs (Intel Xeon 6975P-C).", "r²SCAN transmission in our DFT code, 2 runs (322 to 328 atoms): 234 to 235 s each on one H100.", "PBEsol transmission in our DFT code (322 atoms): 100 s on one H100.", "LAK transmission in our DFT code (322 atoms): 260 s on one H100.", "PBEsol+SOC transmission in our DFT code (322 atoms): 952 s on one H100."]}